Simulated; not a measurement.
{"material": "amorphous Fe₇₉B₁₄Si₄Nb₂Cu₁", "nominal_atomic_percent": {"B": 14.0, "Cu": 1.0, "Fe": 79.0, "Nb": 2.0, "Si": 4.0}, "how_its_cells_were_made": "The learned potential PET-OMat-S 1.0 cooled 4 melts of about 100 atoms (starting temperature 2500 to 2700 K) at 69 to 75 K/ps, with its pressure corrected to DFT's, to 45% of their starting temperature, and then to 300 K in a few ps. VASP, in r²SCAN at one k-point, with collinear spin from a ferromagnetic start, then relaxed each glass's atoms and volume at 0 K. So fast a quench leaves more disorder than a real glass has, and the composition may really crystallise or unmix.", "cell": "Number 4 of 4. One cell's values scatter about the glass's.", "atoms_in_the_cell": {"B": 13, "Cu": 1, "Fe": 77, "Nb": 2, "Si": 4}, "structure": {"method": "A learned potential's quench, relaxed in r²SCAN by VASP.", "cubic_cell_side_angstrom": 10.28, "positions_angstrom": {"B": [[7.97, 3.26, 1.77], [10.11, 6.61, 7.13], [8.18, 0.25, 0.4], [7.54, 8.83, 0.66], [7.76, 5.41, 8.7], [5.39, 3.78, 7.77], [10.04, 5.3, 3.67], [6.65, 5.99, 1.48], [9.27, 6.97, 3.05], [4.05, 4.7, 2.7], [3.82, 5.2, 4.39], [1.23, 9.49, 4.45], [0.43, 3.65, 6.56]], "Cu": [[4.31, 6.88, 3.2]], "Fe": [[6.61, 10.22, 1.88], [5.87, 8.19, 7.68], [8.7, 9.5, 6.83], [4.85, 7.07, 5.71], [9.18, 2.42, 0.17], [4.58, 0.28, 0.25], [9.29, 4.77, 7.53], [0.57, 8.02, 0.55], [0.34, 0.28, 7.97], [6.5, 9.77, 9.46], [1.94, 5.06, 3.41], [6.68, 5.48, 6.95], [8.85, 8.88, 9.37], [2.52, 0.74, 1.37], [10.11, 3.58, 2.21], [8.3, 0.98, 8.7], [6.71, 2.04, 0.51], [3.67, 8.85, 1.7], [4.76, 1.39, 2.43], [0.91, 7.22, 3.81], [9.12, 9.24, 1.95], [2.32, 10.0, 6.63], [8.81, 6.6, 5.17], [0.21, 5.87, 1.6], [8.59, 4.18, 5.26], [8.25, 4.68, 0.28], [2.62, 1.4, 8.98], [0.73, 3.07, 4.53], [6.44, 2.96, 6.02], [0.6, 1.02, 3.02], [5.84, 7.98, 1.36], [5.37, 1.97, 8.79], [5.21, 9.19, 3.6], [7.3, 7.66, 3.23], [1.39, 9.16, 2.42], [0.53, 5.4, 5.55], [0.68, 8.18, 8.38], [4.31, 10.08, 8.18], [2.56, 2.81, 2.74], [4.48, 3.23, 4.2], [0.57, 4.57, 9.91], [7.51, 3.27, 8.27], [2.38, 6.63, 9.75], [3.0, 8.52, 4.59], [4.53, 4.68, 6.27], [3.2, 3.82, 8.64], [2.5, 3.89, 5.69], [0.11, 0.54, 5.41], [8.16, 5.12, 2.75], [6.77, 6.95, 9.64], [2.84, 0.75, 4.23], [0.2, 0.28, 0.21], [4.06, 2.77, 0.52], [4.55, 5.98, 0.81], [1.63, 1.97, 6.71], [2.65, 6.4, 5.59], [8.99, 2.08, 6.62], [3.15, 7.92, 7.52], [0.19, 2.69, 8.48], [8.23, 7.25, 7.54], [6.52, 0.55, 7.02], [8.42, 7.07, 1.13], [4.08, 2.06, 6.67], [6.95, 8.12, 5.57], [1.38, 2.56, 0.48], [9.58, 6.43, 9.35], [5.91, 4.51, 9.66], [4.45, 5.99, 8.28], [9.48, 8.82, 4.27], [2.56, 4.62, 1.05], [8.62, 1.32, 2.12], [6.84, 2.65, 3.42], [0.76, 8.11, 6.09], [2.4, 9.35, 9.65], [1.59, 5.62, 7.73], [4.72, 9.54, 5.91], [5.88, 4.05, 1.84]], "Nb": [[7.56, 0.08, 4.43], [6.24, 5.34, 4.27]], "Si": [[2.33, 6.93, 1.87], [9.0, 2.15, 4.21], [5.28, 1.18, 4.78], [4.49, 8.08, 9.67]]}}, "density": {"method": "The volume that VASP's r²SCAN gave after the learned potential's quench.", "known_error": "Against 31 measured amorphous metals it was 3% high on average, and its root-mean-square error in a change was 9%.", "g_per_cm3": 7.34}}